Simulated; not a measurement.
{"formula": "Cu2Al2SeS3", "space_group": "C2", "property": "Bader charges", "method": {"name": "r²SCAN, with Bader's analysis of the density", "program": "our DFT code", "known_error": "In our tests on over 100 crystals, our DFT code's and VASP's mean charges of an element differed by 0.01 e in the median, and by about 0.3 e at most, in perchlorates, where our DFT code's match a calculation with all the electrons."}, "notes": ["A Bader charge is not an oxidation state: in a salt it's usually smaller, and in an alloy it also counts how the atoms share the space.", "Our own script averages the atoms' charges, and gives any maximum of the density on a bond between two like atoms of a non-metal or metalloid to those atoms.", "The remaining notes are on the crystal's structure and ground state.", "r²SCAN puts Cu's and Ag's filled d levels too high, so such a compound's gap is typically 0.6 to 1.1 eV too narrow, and can close."], "structure": {"cell": {"a": 11.871, "b": 5.365, "c": 5.369, "beta": 116.57}, "sites": [["Cu", "4c", 0.1321, 0, 0.8676], ["Al", "4c", 0.1274, 0.5205, 0.3839], ["Se", "2a", 0, 0.2625, 0], ["S", "2b", 0, 0.7578, 0.5], ["S", "4c", 0.2501, 0.2652, 0.7413]], "relaxed_in": "r²SCAN", "starting_structure": "a calculated one from the Open Quantum Materials Database"}, "values": {"mean_charges_e": {"Cu": 0.5, "Al": 2.31, "Se": -1.33, "S": -1.43}, "mean_basin_volumes_Å3": {"Cu": 14.1, "Al": 5.5, "Se": 31.2, "S": 27.5}}, "ground_state": {"method": "r²SCAN", "program": "our DFT code", "energy_above_hull_meV_per_atom": 5, "magnetic_order": "none"}, "run_times": {"this_property": ["Our DFT code, r²SCAN single point with Bader charges (8 atoms, 245 k-points): 22 s on 4 vCPUs (AMD EPYC)."]}}